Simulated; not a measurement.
{"series": "Decomposition of ZrCp2(L)2 in the gas", "what_changes": "the ligand L", "about": "These values are gathered from the members' own records, and the series may have further members that aren't given here. A pair of members is compared in the methods that have both. The methods disagree on it if two put it in opposite orders, each by more than any stated margin, and it's otherwise too close to tell if one is within that margin. Signs are counted likewise. A percentage is null where the mean size is within the margin. Agreement between methods doesn't show that they're right.", "quantities": [{"quantity": "log10 of the forward rate per second of the first step of decomposition, or of a ceiling on it, at 300 °C", "methods_and_checks": ["Single points in Gaussian bases in the DFT code, on PBE0-D3(BJ) structures, for the single steps that a search with the learned potential OrbMol-v2 found likeliest. Saddles have transition-state theory's rates, and bonds that break without one a ceiling, from rejoining at every collision. The rates are for 10 Pa of the vapour in 100 Pa of N2, and are forward ones alone, so less is lost where the products rejoin. Surfaces, chains and routes of several steps aren't counted, and can be far faster. Against 5 measured rates of silanes' and aluminium alkyls' eliminations at high pressure, the rates were off by a mean factor of 18.1 in ωB97M-V, 19.8 in PBE0-D3(BJ) and 86.0 in r²SCAN-D4. As free-energy barriers, in ωB97M-V, 8 differences between them of over 0.2 eV (0.68 on average) were 29% off, and 100% had the right sign. So ωB97M-V missed our pass mark (tenfold, with differences under 50% off and 85% right in sign). No transition metal's rate was checked, nor the slowing at low pressure."], "members": [{"member": "Zr(CH3)2Cp2", "note": "In ωB97M-V at 300 °C the fastest is Zr(CH3)2Cp2 → Zr(CH2)Cp2 + CH4, which has the rate of its saddle. It's for single molecules, with no oligomer counted. Its own record has doubts.", "ωB97M-V": -3.5, "PBE0-D3(BJ)": -1.8, "r²SCAN-D4": -1.5, "ωB97M(2)": -2.4}, {"member": "ZrCp2Cl2", "note": "In ωB97M-V at 300 °C the fastest is ZrCp2Cl2 → ZrCpCl2 + Cp, which has only a ceiling. It's for single molecules, with no oligomer counted.", "ωB97M-V": -12.6, "PBE0-D3(BJ)": -11.8, "r²SCAN-D4": -10.7, "ωB97M(2)": -13.9}], "agreement": {"margin": 0.5, "all methods": {"on_each_member's_sign": {"agree": 2, "disagree": 0}, "on_each_pair's_order": {"agree": 1, "disagree": 0}}, "PBE0-D3(BJ) against ωB97M-V": {"on_each_member's_sign": {"agree": 2, "disagree": 0}, "on_each_pair's_order": {"agree": 1, "disagree": 0}, "mean_difference": 1.25, "mean_absolute_difference_as_percent_of_the_mean_size": 15.5, "mean_absolute_difference_in_changes_between_members_as_percent_of_their_mean_size": 9.9}, "r²SCAN-D4 against ωB97M-V": {"on_each_member's_sign": {"agree": 2, "disagree": 0}, "on_each_pair's_order": {"agree": 1, "disagree": 0}, "mean_difference": 1.95, "mean_absolute_difference_as_percent_of_the_mean_size": 24.2, "mean_absolute_difference_in_changes_between_members_as_percent_of_their_mean_size": 1.1}, "ωB97M(2) against ωB97M-V": {"on_each_member's_sign": {"agree": 2, "disagree": 0}, "on_each_pair's_order": {"agree": 1, "disagree": 0}, "mean_difference": -0.1, "mean_absolute_difference_as_percent_of_the_mean_size": 14.9, "mean_absolute_difference_in_changes_between_members_as_percent_of_their_mean_size": 26.4}}}]}